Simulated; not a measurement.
{"formula": "VO3", "space_group": "C2/m", "property": "orbital make-up of the electronic states", "method": {"name": "r²SCAN+rVV10, with Löwdin's projections of the states", "program": "our DFT code", "known_error": "In our tests on 61 crystals, our DFT code and VASP agreed within 0.05 eV on a centre and 1 point on a share nine times in ten, but another choice of orbitals often changes a share by 10 to 60% of itself, and typically moves a centre by 0.1 eV, or by 0.3 for an early metal's d and 0.7 for a metal's p."}, "notes": ["Our DFT code projects the states on free atoms' orbitals, made orthogonal by Löwdin's method, and our own script averages over energy, so counts and shares are approximate.", "A shell's centre is the mean energy of the middle 80% of its filled states, over all its element's atoms, and its marks are the means around their 10% and 90% points. Its count includes its share of the bonds, so a formally empty shell has one too.", "What a shell has below the lowest energy that is counted, as in the 2s bands of N, O and F, is left out, so its count can be short.", "Energies are from the valence-band top, and states are counted down to −12 eV. A shell may have gaps between its marks, so its centre is a mean and needn't be a level. Weight in a distant band can pull a mark far out, and the centre too.", "The shares of the highest filled and the lowest empty state are means over any states that are degenerate with them. Those within 0.3 eV can differ, since a flatter band nearby can outweigh that state.", "The rest of the states lies in shells that aren't named, such as most elements' outer s, or in no orbital, as between the atoms. Most metals' empty p shells aren't projected on, so their neighbours' counts and shares take in part of that weight.", "The remaining notes are on the crystal's structure and ground state.", "Where the moments lie on non-metals, the gap in r²SCAN+rVV10 can be far narrower than a hybrid functional's.", "r²SCAN+rVV10 can choose the wrong magnetic order, or give one to a crystal that really has none."], "caution": "The crystal's structure or ground state is in some doubt; see the notes after the results.", "values": {"filled_shells": {"V 3d": {"electrons_per_atom": 2.9, "centre_eV": -4.93, "lower_mark_eV": -6.5, "upper_mark_eV": -3.4}, "O 2p": {"electrons_per_atom": 4.5, "centre_eV": -4.2, "lower_mark_eV": -6.6, "upper_mark_eV": -2.2}}, "shares_within_0.3_eV_of_the_valence_band_top_percent": {"O 2p": 99, "V 3d": 1}, "shares_within_0.3_eV_of_the_conduction_band_bottom_percent": {"V 3d": 87, "O 2p": 11, "the rest": 1}, "shares_of_the_highest_filled_state_percent": {"O 2p": 99, "V 3d": 1}, "shares_of_the_lowest_empty_state_percent": {"V 3d": 80, "O 2p": 19, "the rest": 1}}, "structure": {"cell": {"a": 11.617, "b": 3.59, "c": 10.472, "beta": 94.16}, "sites": [["V", "4i", 0.0751, 0, 0.1486], ["V", "4i", 0.2161, 0, 0.8491], ["O", "4i", 0.0728, 0, 0.2972], ["O", "4i", 0.0744, 0, 0.9096], ["O", "4i", 0.1948, 0, 0.7008], ["O", "4i", 0.2468, 0, 0.1103], ["O", "4i", 0.3879, 0, 0.8819], ["O", "4i", 0.4518, 0, 0.4746]], "relaxed_in": "r²SCAN+rVV10", "starting_structure": "a calculated one from the Alexandria database"}, "ground_state": {"method": "r²SCAN+rVV10", "program": "our DFT code", "energy_above_hull_meV_per_atom": 48, "magnetic_order": "antiferromagnetic"}, "notes_on_the_results": {"notes": ["The remaining notes are on the crystal's structure and ground state.", "Learned potentials relaxed some other structures of this formula and put them higher, and DFT didn't calculate them, so one may still be lower."]}, "run_times": {"this_property": ["Our DFT code, r²SCAN+rVV10 single point with density of states (32 atoms, 75 k-points, 540-point k-mesh for the density of states, spin-polarised): 2.3 min on 16 vCPUs (AMD EPYC)."]}}